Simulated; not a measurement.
{"formula": "Na2Ba6Cr2Ru2O17", "space_group": "P6_3/mmc", "property": "Bader charges", "method": {"name": "r²SCAN, with Bader's analysis of the density", "program": "our DFT code", "known_error": "In our tests on over 100 crystals, our DFT code's and VASP's mean charges of an element differed by 0.01 e in the median, and by about 0.3 e at most, in perchlorates, where our DFT code's match a calculation with all the electrons."}, "notes": ["Sites are numbered by element in the order of the structure's list, and are given only where an element's atoms differ by 0.05 e or more.", "A Bader charge is not an oxidation state: in a salt it's usually smaller, and in an alloy it also counts how the atoms share the space.", "Our own script averages the atoms' charges, and gives any maximum of the density on a bond between two like atoms of a non-metal or metalloid to those atoms.", "The remaining notes are on the crystal's structure and ground state.", "r²SCAN can choose the wrong magnetic order, or give one to a crystal that really has none."], "caution": "The crystal's structure or ground state is in some doubt; see the notes after the results.", "structure": {"cell": {"a": 5.836, "c": 29.645}, "sites": [["Na", "4e", 0, 0, 0.1244], ["Ba", "2a", 0, 0, 0], ["Ba", "2b", 0, 0, 0.25], ["Ba", "4f", "1/3", "2/3", 0.0928], ["Ba", "4f", "1/3", "2/3", 0.6789], ["Cr", "4f", "1/3", "2/3", 0.5523], ["Ru", "4f", "1/3", "2/3", 0.2046], ["O", "4f", "1/3", "2/3", 0.0042], ["O", "6h", 0.4875, -0.025, 0.25], ["O", "12k", 0.1774, 0.3548, 0.1702], ["O", "12k", 0.1764, 0.3528, 0.5732]], "relaxed_in": "r²SCAN", "starting_structure": "a measured one from the Crystallography Open Database"}, "values": {"mean_charges_e": {"Na": 0.88, "Ba": 1.62, "Cr": 2.05, "Ru": 2.01, "O": -1.15}, "charges_of_unlike_sites_e": {"Ba1": 1.66, "Ba2": 1.61, "Ba3": 1.61, "Ba4": 1.61, "O1": -1.1, "O2": -1.2, "O3": -1.15, "O4": -1.15}, "mean_basin_volumes_Å3": {"Na": 7.3, "Ba": 23.5, "Cr": 7.5, "Ru": 9.6, "O": 14.6}}, "ground_state": {"method": "r²SCAN", "program": "our DFT code", "energy_above_hull_meV_per_atom": 0, "magnetic_order": "antiferromagnetic"}, "notes_on_the_results": {"notes": ["The remaining notes are on the crystal's structure and ground state.", "In its magnetic order, a distortion shifts atoms by up to 0.05 Å, which is averaged out in the structure that is given.", "Without a U, the gap in r²SCAN of a compound with moments on an open d shell can be several times too narrow.", "The ground state leaves out spin–orbit coupling, which is strong on Ru, and can change or remove the moments, and with them the order and any gap."]}, "run_times": {"this_property": ["Our DFT code, r²SCAN single point with Bader charges (116 atoms, 48 k-points, spin-polarised): 11 min on 32 vCPUs (AMD EPYC)."]}}